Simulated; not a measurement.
{"film": "amorphous Ga–Zn oxide (Ga:Zn = 5:1)", "defect": "an oxygen vacancy", "method": "Plane-wave PAW DFT in VASP 6.6.1, with the potentials In_d, Ga_d_GW, Zn, O and H, at 450 eV, in a periodic amorphous cell of about 72 metal atoms, made self-consistent at the one k-point (¼, ¼, ¼). Each run begins with a rough one in PBEsol, which in a charged cell gives a BRMIX warning, as it starts from neutral atoms. Every run is a single point at a structure that r²SCAN relaxed in our DFT code, in a cell that a learned potential had quenched. A defect's structure is a minimum from a search about one site. It needn't be the lowest there, nor its charge the stable one. The cell has one defect for about 100 O, and a uniform background cancels any charge. Its O are matched to the perfect film's by the least movement, which also names any vacant site, and a distance from the defect is from the nearest of that site and its H. r²SCAN and LAK are meta-GGAs, and HSE06 is a screened hybrid. A hyperfine coupling, as ESR or ENDOR sees it, is between the cell's one unpaired electron and a nucleus, with the atoms at rest, scalar relativity and no spin–orbit coupling. It has an isotropic (Fermi contact) part and a dipolar one, and its principal values include both. The core's polarisation is included for O, and left out for the metals. The nuclear g-factors are 5.586 for ¹H, −0.758 for ¹⁷O, 1.231 for ¹¹⁵In, 1.344 for ⁶⁹Ga and 0.350 for ⁶⁷Zn, from PySCF's table. An atom's spin is that within its own sphere, so the atoms' spins add up to less than one, and H's small sphere holds only about 37% of a neutral H atom's. The spread is the share of the atoms over which the spin lies, by the participation ratio of their spins' sizes. The pattern's standard deviation is that in field of all the ESR lines together, resolved splittings included, from the couplings of all the cell's In, Ga and H, taken as those isotopes, over all directions, at a g of 2 and in a much greater field. It isn't one line's width, and where one nucleus gives most of it, ESR may see separate lines. In, Ga and Zn count as bonded to O within 2.65, 2.35 and 2.5 Å, and to H within 2.45, 2.2 and 2.25, and H to O within 1.3.", "film's_making": "The film is modelled by 8 cubic, periodic and stoichiometric cells of 174 atoms, with no surface and no hydrogen of their own. A learned potential cooled each from a melt, at 10 K/ps from 1,900 to 700 K, at no pressure. r²SCAN relaxed the cells to zero pressure, though a cube keeps a shear stress of about 1 GPa, and aged them: it put a vacancy (neutral, and +2) or a proton at each O, or a hydride beside each metal atom, relaxed, undid that and relaxed again, and kept any form that was over 0.04 eV lower with no O–O or metal–metal bond. A wider search can still find lower ones. A sputtered or ALD film isn't made so, and its structure may differ.", "known_errors": "Such a form is almost never the stable one, and many sites have none. Of about 2,100, 99% lay over the mean of the two neighbouring charges in HSE06, and a neutral H atom by 1.7 to 3.2 eV. In eight small radicals in r²SCAN, each element's largest principal values were on average within 3% of those of PySCF with all electrons. In another, whose spin lies in a p orbital of O, r²SCAN's isotropic part there was 50% too large, and HSE06's 4%. At a Zn with spin in its d shell, the core's term that is left out can exceed the isotropic coupling. In six defects' cells in r²SCAN, four k-points moved the largest isotropic coupling by at most 3%, though in three the gap closed, so a larger cell, which wasn't tried, might not hold the electron so. LAK's and HSE06's values are at r²SCAN's structure, and would differ at their own. No second code has repeated a film.", "lab_check": "Against the largest principal values at ten nuclei, of interstitial Zn in ZnSe, H in CaF₂, muonium in MgO and the radicals ZnH, GaO and InO, HSE06's median miss was 5%, with eight within 30%, which passes our bars of 15% and three quarters. r²SCAN's was 5%, and LAK's 6%. But the only Ga and In among them, in GaO and InO, were 46 and 68% too small in HSE06, 30 and 44% in r²SCAN, and 10 and 12% in LAK. We found no measured coupling of a vacancy, or in a film.", "series": "Hyperfine couplings: oxygen vacancies in amorphous Ga–Zn oxide (Ga:Zn = 5:1)", "cell": {"name": "cell 3, site 147", "atoms_with_no_defect": "Ga60 Zn12 O102", "side_Å": 12.83, "film's_density_g/cm³": 5.2}, "charge": "+1", "metals_about_the_vacant_site_in_the_perfect_film": "Ga3Zn", "atoms_within_4_Å_of_the_defect_or_described_below,_by_their_numbers_in_this_cell,_xyz_in_Å": "the vacant site: 0.00 0.00 0.00; Ga 54: -0.96 0.98 1.02; Ga 13: 0.40 -1.46 1.49; Ga 39: 1.13 1.54 -0.92; O 111: -2.41 -0.11 0.49; O 86: -0.58 2.42 -0.11; Zn 64: -2.15 -0.94 -1.36; O 140: -1.07 -2.46 0.78; O 108: 0.07 1.27 -2.50; O 115: 1.92 1.89 0.82; O 80: 1.71 -0.39 2.27; O 118: 2.49 0.25 -1.51; O 117: -0.94 -1.01 2.83; O 168: 1.95 -2.44 0.96; O 155: -1.16 1.60 2.73; O 124: -1.14 -1.61 -2.86; O 172: -2.85 0.78 -1.94; Ga 28: -2.61 -1.57 1.80; O 81: 1.47 -2.53 -2.03; Ga 20: 1.88 1.51 2.72; Ga 17: -1.71 1.93 -2.69; Ga 51: 2.97 -1.42 -2.18; Ga 37: 3.23 -1.37 1.85; Ga 27: -0.64 4.13 0.68", "electrons": "one more than O²⁻, OH⁻, H⁻ and H₂ need", "spin's_spread": {"r²SCAN": 0.044, "LAK": 0.044, "HSE06": 0.04}, "atom_with_the_most_spin_in_its_sphere": {"r²SCAN": "Ga 54", "LAK": "Ga 54", "HSE06": "Ga 54"}, "nuclei,_which_are_any_H_and_the_atoms_with_the_most_spin_or_contact_density": [{"nucleus": "⁶⁹Ga of atom 54", "neighbours": "O at 1.82, 1.87 and 1.89 Å; nearest metal Ga at 2.83 Å", "from_the_defect_Å": 1.71, "in_the_perfect_film": "O at 1.83, 1.83, 1.89 and 1.89 Å; nearest metal Ga at 2.97 Å", "moved_from_there_Å": 0.35, "spin_in_s,_p_and_d": {"r²SCAN": "0.082 0.101 0.013", "LAK": "0.083 0.101 0.012", "HSE06": "0.084 0.103 0.014"}, "isotropic_coupling_MHz": {"r²SCAN": 1575, "LAK": 1590, "HSE06": 1595}, "principal_values_MHz": {"r²SCAN": [1507, 1508, 1711], "LAK": [1517, 1519, 1734], "HSE06": [1524, 1525, 1735]}}, {"nucleus": "⁶⁹Ga of atom 13", "neighbours": "O at 1.86, 1.92, 1.92 and 1.94 Å; nearest metal Ga at 2.83 Å", "from_the_defect_Å": 2.12, "in_the_perfect_film": "O at 1.90, 1.90, 1.94, 1.98 and 1.98 Å; nearest metal Ga at 2.88 Å", "moved_from_there_Å": 0.23, "spin_in_s,_p_and_d": {"r²SCAN": "0.012 0.035 0.015", "LAK": "0.010 0.033 0.015", "HSE06": "0.012 0.037 0.016"}, "isotropic_coupling_MHz": {"r²SCAN": 209, "LAK": 176, "HSE06": 210}, "principal_values_MHz": {"r²SCAN": [178, 183, 265], "LAK": [144, 147, 236], "HSE06": [180, 184, 268]}}, {"nucleus": "¹⁷O of atom 86", "neighbours_(and_how_many_O_each_metal_has)": "Ga at 1.87 Å (3 O), Ga at 1.88 Å (4 O), Ga at 2.09 Å (5 O)", "from_the_defect_Å": 2.49, "in_the_perfect_film": "Ga at 1.83 Å (4 O), Ga at 1.84 Å (4 O)", "moved_from_there_Å": 0.38, "spin_in_s,_p_and_d": {"r²SCAN": "0.006 0.053 0.000", "LAK": "0.006 0.053 0.000", "HSE06": "0.007 0.051 0.000"}, "isotropic_coupling_MHz": {"r²SCAN": -57.7, "LAK": -58.2, "HSE06": -56.5}, "principal_values_MHz": {"r²SCAN": [-46.8, -47.0, -79.3], "LAK": [-47.9, -48.2, -78.4], "HSE06": [-45.6, -45.8, -78.1]}}, {"nucleus": "¹⁷O of atom 111", "neighbours_(and_how_many_O_each_metal_has)": "Ga at 1.89 Å (3 O), Ga at 1.95 Å (4 O), Ga at 1.97 Å (6 O), Zn at 2.04 Å (4 O)", "from_the_defect_Å": 2.46, "in_the_perfect_film": "Ga at 1.89 Å (4 O), Ga at 1.92 Å (4 O), Ga at 1.97 Å (6 O), Zn at 2.07 Å (6 O)", "moved_from_there_Å": 0.21, "spin_in_s,_p_and_d": {"r²SCAN": "0.006 0.050 0.000", "LAK": "0.006 0.053 0.000", "HSE06": "0.006 0.049 0.000"}, "isotropic_coupling_MHz": {"r²SCAN": -56.0, "LAK": -57.2, "HSE06": -55.8}, "principal_values_MHz": {"r²SCAN": [-45.6, -45.7, -76.7], "LAK": [-46.9, -47.3, -77.5], "HSE06": [-45.5, -45.7, -76.2]}}, {"nucleus": "⁶⁹Ga of atom 39", "neighbours": "O at 1.90, 1.92, 1.95, 1.96 and 2.09 Å; nearest metal Ga at 2.80 Å", "from_the_defect_Å": 2.12, "in_the_perfect_film": "O at 1.91, 1.93, 1.93, 1.95 and 2.05 Å; nearest metal Ga at 2.80 Å", "moved_from_there_Å": 0.33, "spin_in_s,_p_and_d": {"r²SCAN": "0.002 0.005 0.005", "LAK": "0.001 0.004 0.005", "HSE06": "0.002 0.006 0.005"}, "isotropic_coupling_MHz": {"r²SCAN": 44.7, "LAK": 25.3, "HSE06": 42.3}, "principal_values_MHz": {"r²SCAN": [37.3, 38.4, 58.3], "LAK": [17.6, 18.8, 39.4], "HSE06": [34.9, 35.8, 56.3]}}, {"nucleus": "⁶⁹Ga of atom 27", "neighbours": "O at 1.84, 1.86, 1.88 and 1.88 Å; nearest metal Ga at 3.08 Å", "from_the_defect_Å": 4.24, "in_the_perfect_film": "O at 1.84, 1.85, 1.86 and 1.88 Å; nearest metal Ga at 3.03 Å", "moved_from_there_Å": 0.11, "spin_in_s,_p_and_d": {"r²SCAN": "0.004 0.003 0.001", "LAK": "0.003 0.003 0.001", "HSE06": "0.003 0.003 0.001"}, "isotropic_coupling_MHz": {"r²SCAN": 73.1, "LAK": 64.5, "HSE06": 63.9}, "principal_values_MHz": {"r²SCAN": [70.0, 70.2, 78.9], "LAK": [61.4, 61.6, 70.5], "HSE06": [60.9, 61.1, 69.6]}}], "ESR_pattern's_standard_deviation_mT": {"whole": {"r²SCAN": 63.7, "LAK": 64.1, "HSE06": 64.5}, "without_the_nucleus_that_adds_most": {"r²SCAN": 9.4, "LAK": 8.0, "HSE06": 9.3}}, "run_times": ["r²SCAN single point with spin, and hyperfine couplings, in VASP (173 atoms): 1,292 s on 16 vCPUs (Intel Xeon).", "LAK single point with spin, and hyperfine couplings, in VASP (173 atoms): 2,333 s on 16 vCPUs (AMD EPYC).", "HSE06 single point with spin, and hyperfine couplings, in VASP (173 atoms): 3,504 s on 32 vCPUs (AMD EPYC)."]}